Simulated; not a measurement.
{"formula": "AgMg2InSe4", "space_group": "Cm", "property": "infrared spectrum", "method": {"name": "r²SCAN+rVV10, from the harmonic vibrations at Γ and the Born charges, with the response to a field in r²SCAN", "program": "dft", "known_error": "In our tests of r²SCAN on 200 measured infrared and Raman lines of 41 crystals, half of the frequencies were within 1.6% and nine in ten within 7%, soft ones worst, but no intensity was compared with a measurement."}, "notes": ["By symmetry, the optical modes are 14A′ + 7A″, seen in both Raman and infrared spectra.", "Only a few kinds of bond are examined in naming a mode's motion, so it may also stretch others.", "The lines are at their harmonic, transverse frequencies. Stability away from Γ wasn't calculated. Intensities are areas, averaged over directions and for a mole of the formula as it's written. A relative one has the largest as 100. Brackets give the direction of the field that is absorbed. Only the main shares of the kinetic energy are given.", "The remaining notes are on the crystal's structure and ground state.", "r²SCAN+rVV10 puts Cu's and Ag's filled d levels too high, so such a compound's gap is typically 0.6 to 1.1 eV too narrow, and can close."], "caution": "Some of these results are doubtful; see the notes after them.", "values": {"infrared_active_lines": 21, "strongest_line_cm-1": 273, "its_intensity_km_per_mol": 384, "total_intensity_km_per_mol": 1731, "highest_polar_longitudinal_frequency_cm-1": 330, "lines": [{"frequency_cm-1": 20, "symmetry": "A″ (∥ b)", "relative_intensity": 0, "raman_active": true, "kinetic_energy": "Ag 48%, Se 41%"}, {"frequency_cm-1": 38, "symmetry": "A′ (⊥ b)", "relative_intensity": 1, "raman_active": true, "kinetic_energy": "Ag 42%, Se 36%"}, {"frequency_cm-1": 48, "symmetry": "A′ (⊥ b)", "relative_intensity": 0, "raman_active": true, "kinetic_energy": "Se 57%, In 23%"}, {"frequency_cm-1": 50, "symmetry": "A′ (⊥ b)", "relative_intensity": 0, "raman_active": true, "kinetic_energy": "Se 42%, Ag 35%"}, {"frequency_cm-1": 53, "symmetry": "A″ (∥ b)", "relative_intensity": 0, "raman_active": true, "kinetic_energy": "Se 49%, In 40%"}, {"frequency_cm-1": 69, "symmetry": "A″ (∥ b)", "relative_intensity": 0, "raman_active": true, "kinetic_energy": "Se 75%, Mg 25%"}, {"frequency_cm-1": 109, "symmetry": "A′ (⊥ b)", "relative_intensity": 5, "raman_active": true, "kinetic_energy": "Se 59%, Ag 27%"}, {"frequency_cm-1": 136, "symmetry": "A′ (⊥ b)", "relative_intensity": 10, "raman_active": true, "kinetic_energy": "Se 53%, Ag 30%"}, {"frequency_cm-1": 150, "symmetry": "A″ (∥ b)", "relative_intensity": 16, "raman_active": true, "kinetic_energy": "Se 66%, Ag 32%"}, {"frequency_cm-1": 167, "symmetry": "A′ (⊥ b)", "relative_intensity": 5, "raman_active": true, "kinetic_energy": "Se 85%"}, {"frequency_cm-1": 169, "symmetry": "A′ (⊥ b)", "relative_intensity": 2, "raman_active": true, "kinetic_energy": "Se 94%"}, {"frequency_cm-1": 178, "symmetry": "A′ (⊥ b)", "relative_intensity": 5, "raman_active": true, "kinetic_energy": "Se 89%"}, {"frequency_cm-1": 183, "symmetry": "A″ (∥ b)", "relative_intensity": 36, "raman_active": true, "kinetic_energy": "Se 66%, In 33%", "motion": "stretches In–Se"}, {"frequency_cm-1": 189, "symmetry": "A′ (⊥ b)", "relative_intensity": 32, "raman_active": true, "kinetic_energy": "Se 64%, In 35%", "motion": "stretches In–Se"}, {"frequency_cm-1": 225, "symmetry": "A′ (⊥ b)", "relative_intensity": 35, "raman_active": true, "kinetic_energy": "Se 52%, In 47%", "motion": "stretches In–Se"}, {"frequency_cm-1": 249, "symmetry": "A″ (∥ b)", "relative_intensity": 41, "raman_active": true, "kinetic_energy": "Mg 75%, Se 25%", "motion": "stretches Mg–Se"}, {"frequency_cm-1": 249, "symmetry": "A′ (⊥ b)", "relative_intensity": 42, "raman_active": true, "kinetic_energy": "Mg 81%, Se 16%", "motion": "stretches Mg–Se"}, {"frequency_cm-1": 273, "symmetry": "A′ (⊥ b)", "relative_intensity": 100, "raman_active": true, "kinetic_energy": "Mg 81%, Se 19%", "motion": "stretches Mg–Se"}, {"frequency_cm-1": 287, "symmetry": "A′ (⊥ b)", "relative_intensity": 41, "raman_active": true, "kinetic_energy": "Mg 80%, Se 19%", "motion": "stretches Mg–Se"}, {"frequency_cm-1": 312, "symmetry": "A′ (⊥ b)", "relative_intensity": 24, "raman_active": true, "kinetic_energy": "Mg 91%", "motion": "stretches Mg–Se"}, {"frequency_cm-1": 314, "symmetry": "A″ (∥ b)", "relative_intensity": 53, "raman_active": true, "kinetic_energy": "Mg 77%, Se 23%", "motion": "stretches Mg–Se"}]}, "structure": {"cell": {"a": 15.444, "b": 4.238, "c": 7.34, "beta": 117.11}, "sites": [["Ag", "2a", 0, 0, 0], ["Mg", "2a", 0.2277, 0, 0.5757], ["Mg", "2a", 0.7388, 0, 0.0929], ["In", "2a", 0.4761, 0, 0.52], ["Se", "2a", 0.1876, 0, 0.2022], ["Se", "2a", 0.413, 0, 0.7843], ["Se", "2a", 0.6687, 0, 0.6945], ["Se", "2a", 0.9296, 0, 0.2799]], "relaxed_in": "r²SCAN+rVV10", "starting_structure": "a calculated one, made by putting other elements into a structure from the Materials Project or the Crystallography Open Database and relaxing it with the learned potential PET-OMat"}, "ground_state": {"method": "r²SCAN+rVV10", "program": "dft", "energy_above_hull_meV_per_atom": 36, "magnetic_order": "none"}, "notes_on_the_results": {"notes": ["The Born charges, as means over directions and each element's atoms, are 1.11 for Ag, 1.93 for Mg, 2.78 for In and −1.94 for Se. A line's dipole needn't follow from the mean Born charges, since their principal values run from 1.62 to 2.32 for Mg and from −2.75 to −1.28 for Se.", "The lowest vibration at Γ, at 20 cm⁻¹, is too near zero to tell whether the crystal would distort."]}, "run_times": {"this_property": ["r²SCAN+rVV10 finite-difference Γ-point phonons with their ground state (8 atoms, 200 k-points): 4.1 min on 16 vCPUs (AMD EPYC).", "r²SCAN DFPT permittivity and Born charges with their ground state (8 atoms, 200 k-points, further k-points of its own for the field's response): 84 s on 16 vCPUs (AMD EPYC).", "Together these used 89 vCPU-minutes."]}}